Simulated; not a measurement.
{"material": "Fm-3m Ag(111) on P6/mmm LaGa₂(0001)", "family": "joints between two conductors", "design": {"substrate": "LaGa2", "film": "Ag", "fit": 1}, "method": "One abrupt interface between two stoichiometric slabs in vacuum, at 0 K, with the film strained to the substrate. Each crystal was relaxed beforehand in r²SCAN+rVV10 in VASP. The learned potential PET-MAD ranked its faces and endings, and with D3 chose the arrangement, and but for a ferromagnet set the film's thinning and inner displacements and each slab's far face, which DFT holds as they are. r²SCAN+rVV10 in our DFT code (PAW, 480 eV, dipole correction) relaxed up to 6 Å on each side of the interface, and the same atoms of each slab alone, for up to three pairs of endings. The values are those of the pair with the highest work of separation less what its two cuts cost in the potential.", "check_against_measurements": {"summary": "The works were compared with published values for 30 pairs. The 6 pairs of solid elements, whose values rest on estimated surface energies, were 0.27 J/m² off (root mean square), but the 24 of a metal on a carbide, nitride or boride, mostly measured as liquid drops and then raised by 28% (the median by which the solid metals' calculated surface energies exceed their liquids' measured surface tensions), were 1.3 J/m² too high on average, and their differences hardly beat predicting none (1.15 against 1.26 J/m²). The work functions of 41 faces, nearly all of elements, were 0.31 eV off, and 0.11 eV too low on average. Works between other compounds, and the distance, are unchecked. About a fifth of the library was added after this comparison: most of its magnets, ordered alloys and semimetals, every crystal of over 24 atoms, and those with Pr, Nd or a noble gas.", "properties": {"work of separation": {"bar": "missed, with an error in a change of 1.18 J/m², against a bar of 0.45 and 1.44 for predicting no change", "least_change_taken_as_resolved": "1.45 J/m²"}, "contact potential": {"bar": "missed, with an error in a change of 0.41 eV, against a bar of 0.30 and 0.82 for predicting no change", "least_change_taken_as_resolved": "0.45 eV"}}}, "warnings": ["Nothing tests whether the two crystals would react, or whether this interface could be grown. Other faces, endings or oxygen contents can give very different values."], "caution": "Some of these results are doubtful; see the notes after them.", "substrate": {"formula": "LaGa2", "space_group": "P6/mmm", "lattice_lengths_A": [4.283, 4.283, 4.457], "face": "(0001)", "cells_in_the_ending": 1, "outer_planes_before_relaxing": "Ga₂, La at 2.2 Å", "bare_work_function_eV": 4.33}, "film": {"formula": "Ag", "space_group": "Fm-3m", "lattice_lengths_A": [4.083, 4.083, 4.083], "face": "(111)", "cells_in_the_ending": 1, "outer_planes_before_relaxing": "Ag, Ag at 2.4 Å", "bare_work_function_eV": 4.51}, "fit": "9 cells of Ag(111) on 4 of LaGa₂(0001), with [1-10] along [11-20], in 63.5 Å² and 81 atoms; the film is strained by −1.1% and −1.1% in the plane and +0.9% along its normal", "values": {"work_of_separation_J_per_m2": 2.08, "shortest_distance_across_A": 2.58, "contact_potential_eV": 0.19}, "standard_errors": {"work_of_separation_J_per_m2": 0.03, "contact_potential_eV": 0.44, "shortest_distance_across_A": 0.21}, "definitions": {"work_of_separation_J_per_m2": "The energy to part the interface into two relaxed slabs, with the film still strained.", "shortest_distance_across_A": "The shortest distance between an atom of the substrate and one of the film.", "contact_potential_eV": "The film's work function less the substrate's, on the bare faces that join.", "standard_errors": "Rough allowances for tied endings, a field in a slab or charge in r²SCAN's bands. They aren't statistical, and leave out the method's own error."}, "search": ["the learned potential PET-MAD, with D3's dispersion, relaxed 32 placings of 2 pairs of endings, and has a work of separation of 2.11 J/m² for this one", "LaGa₂ ends, before relaxing and in one cell of its face, in Ga₂, La at 2.2 Å"], "other_endings": ["in the same DFT with LaGa₂ ending in La, Ga₂ at 2.2 Å, which ranks 0.05 J/m² behind: contact potential +1.07 eV and work of separation 2.02 J/m²", "another pair of endings ties with the first, in this ranking or in the potential's alone, so its values could have come first"], "bonding": "shortest distance across 2.58 Å (Ag–Ga, the film's atom first); contacts within 1.17 times their covalent radii and 0.7 Å of both atoms' shortest: Ag–Ga 28.3 per nm² at 2.58–3.12 Å", "structure": {"cell_A": [[8.566, 0.0, 0.0], [-4.283, 7.419, 0.0], [0.0, 0.0, 35.84]], "symbols": "La Ga Ga La Ga Ga La Ga Ga La Ga Ga La Ga Ga La Ga Ga La Ga Ga La Ga Ga La Ga Ga La Ga Ga La Ga Ga La Ga Ga Ag Ag Ag Ag Ag Ag Ag Ag Ag Ag Ag Ag Ag Ag Ag Ag Ag Ag Ag Ag Ag Ag Ag Ag Ag Ag Ag Ag Ag Ag Ag Ag Ag Ag Ag Ag Ag Ag Ag Ag Ag Ag Ag Ag Ag", "substrate_atoms": 36, "positions_from_the_learned_potential_A": [[0.0, 0.0, 6.64], [0.0, 2.47, 8.58], [2.14, 1.23, 8.55], [-4.28, 7.42, 10.89], [-0.0, 2.47, 13.04], [2.14, 1.24, 13.04], [-4.24, 7.4, 15.28], [-0.01, 2.46, 17.22], [2.15, 1.28, 17.39], [-2.14, 3.71, 6.64], [-2.14, 6.18, 8.58], [0.0, 4.94, 8.55], [-2.13, 3.71, 10.89], [-2.14, 6.18, 13.04], [-0.0, 4.95, 13.04], [-2.14, 3.76, 15.28], [-2.13, 6.18, 17.56], [0.04, 4.93, 17.35], [4.28, 0.0, 6.64], [4.29, 2.47, 8.58], [6.43, 1.23, 8.55], [0.01, 7.42, 10.89], [4.28, 2.47, 13.04], [6.42, 1.24, 13.04], [-0.03, 7.4, 15.28], [4.31, 2.46, 17.2], [6.44, 1.25, 17.24], [2.14, 3.71, 6.64], [2.14, 6.18, 8.58], [4.29, 4.94, 8.55], [2.15, 3.71, 10.89], [2.14, 6.18, 13.04], [4.28, 4.95, 13.04], [2.15, 3.72, 15.29], [2.15, 6.22, 17.23], [4.26, 4.93, 17.41], [-0.61, 2.03, 29.2], [6.53, 2.85, 26.81], [6.53, 1.21, 24.44], [-0.62, 2.03, 22.0], [6.52, 2.88, 19.52], [2.24, 2.03, 29.2], [0.82, 2.85, 26.81], [0.81, 1.21, 24.44], [2.24, 2.05, 22.09], [0.82, 2.87, 19.67], [5.1, 2.03, 29.2], [3.67, 2.85, 26.81], [3.67, 1.21, 24.44], [5.11, 2.03, 22.01], [3.65, 2.87, 19.7], [-3.47, 6.98, 29.2], [7.95, 0.38, 26.81], [3.67, 6.16, 24.44], [-3.5, 7.0, 22.1], [7.96, 0.39, 19.48], [-0.61, 6.98, 29.2], [2.24, 0.38, 26.81], [-2.04, 6.16, 24.44], [-0.59, 7.0, 22.1], [2.24, 0.38, 19.82], [2.24, 6.98, 29.2], [5.1, 0.38, 26.81], [0.81, 6.16, 24.44], [2.24, 7.0, 22.0], [5.08, 0.38, 19.51], [-2.04, 4.51, 29.2], [5.1, 5.33, 26.81], [5.1, 3.68, 24.44], [-2.04, 4.48, 22.1], [5.1, 5.34, 19.83], [0.82, 4.51, 29.2], [-0.61, 5.33, 26.81], [-0.61, 3.68, 24.44], [0.82, 4.5, 22.08], [-0.63, 5.34, 19.81], [3.67, 4.51, 29.2], [2.24, 5.33, 26.81], [2.24, 3.68, 24.44], [3.66, 4.5, 22.1], [2.24, 5.32, 19.69]], "relaxed_positions_A": [[0.0, 0.0, 6.64], [0.0, 2.47, 8.58], [2.14, 1.23, 8.55], [-4.28, 7.42, 10.89], [0.0, 2.47, 13.04], [2.14, 1.24, 13.04], [-4.23, 7.39, 15.31], [-0.02, 2.45, 17.27], [2.14, 1.27, 17.39], [-2.14, 3.71, 6.64], [-2.14, 6.18, 8.58], [0.0, 4.94, 8.55], [-2.13, 3.71, 10.89], [-2.14, 6.18, 13.04], [0.0, 4.95, 13.04], [-2.13, 3.76, 15.32], [-2.13, 6.18, 17.54], [0.04, 4.92, 17.36], [4.28, 0.0, 6.64], [4.29, 2.47, 8.58], [6.43, 1.23, 8.55], [0.01, 7.42, 10.89], [4.28, 2.47, 13.04], [6.42, 1.24, 13.04], [-0.04, 7.39, 15.32], [4.32, 2.45, 17.26], [6.43, 1.24, 17.26], [2.14, 3.71, 6.64], [2.14, 6.18, 8.58], [4.29, 4.94, 8.55], [2.15, 3.71, 10.89], [2.14, 6.18, 13.04], [4.28, 4.95, 13.04], [2.14, 3.71, 15.33], [2.15, 6.21, 17.27], [4.25, 4.93, 17.4], [-0.67, 2.06, 29.2], [6.47, 2.89, 26.82], [6.47, 1.24, 24.45], [-0.65, 2.04, 22.01], [6.52, 2.88, 19.52], [2.19, 2.06, 29.2], [0.76, 2.89, 26.82], [0.76, 1.24, 24.45], [2.21, 2.06, 22.12], [0.84, 2.86, 19.72], [5.04, 2.06, 29.2], [3.62, 2.89, 26.82], [3.62, 1.24, 24.45], [5.09, 2.04, 22.04], [3.66, 2.86, 19.75], [-3.52, 7.01, 29.2], [7.9, 0.41, 26.82], [3.62, 6.19, 24.45], [-3.52, 7.01, 22.12], [7.98, 0.37, 19.47], [-0.67, 7.01, 29.2], [2.19, 0.41, 26.82], [-2.1, 6.19, 24.45], [-0.61, 7.01, 22.12], [2.25, 0.38, 19.83], [2.19, 7.01, 29.2], [5.04, 0.41, 26.82], [0.76, 6.19, 24.45], [2.22, 7.01, 22.02], [5.08, 0.37, 19.53], [-2.09, 4.54, 29.2], [5.04, 5.36, 26.82], [5.04, 3.71, 24.45], [-2.06, 4.49, 22.12], [5.1, 5.33, 19.83], [0.76, 4.54, 29.2], [-0.67, 5.36, 26.82], [-0.67, 3.71, 24.45], [0.8, 4.51, 22.11], [-0.62, 5.33, 19.83], [3.62, 4.54, 29.2], [2.19, 5.36, 26.82], [2.19, 3.71, 24.45], [3.63, 4.52, 22.12], [2.25, 5.31, 19.73]], "largest_force_eV_per_A": 0.035}, "notes_on_the_results": {"known_limit": "Where a line on other endings gives only their values, their warnings weren't printed. Such an ending may have a field, charge in its bands, next to no gap or rearranged atoms, as about half of those in a test of junctions did. "}, "run_times": ["structure search with the learned potential PET-MAD and D3 (81 atoms): 120 s on 16 vCPUs (AMD EPYC).", "r²SCAN+rVV10 relaxation of a slab in our DFT code, 2 runs (45 to 81 atoms): 28 to 132 s each on 16 vCPUs (AMD EPYC, Intel Xeon).", "r²SCAN+rVV10 single point of a slab in our DFT code, 2 runs (45 to 81 atoms): 68 to 108 s each on 16 vCPUs (AMD EPYC, Intel Xeon).", "r²SCAN+rVV10 relaxation of a slab in our DFT code, 3 runs (36 to 81 atoms): 139 to 491 s each on 16 vCPUs (AMD EPYC).", "r²SCAN+rVV10 single point of a slab in our DFT code, 3 runs (36 to 81 atoms): 156 to 567 s each on 16 vCPUs (AMD EPYC, Intel Xeon)."]}